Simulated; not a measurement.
{"formula": "C2H6ClN5O4", "space_group": "P-1", "property": "band gap", "method": {"name": "HSE06, without phonons or spin–orbit coupling, but for the values that name the coupling", "program": "dft", "known_error": "In our tests on crystals of molecules or rare-gas atoms, HSE06's gap was 2 to 4.6 eV narrower than our G₀W₀'s and 3.8 narrower than one measured band gap, though 0.3 above one edge of absorption."}, "notes": ["Coordinates of k are in the reciprocal axes of the conventional cell."], "values": {"band_gap_eV": 5.69, "gap_type": "indirect", "valence_top_at": "zone-boundary point k = (0, 0.5, 0)", "conduction_bottom_at": "zone-boundary point k = (0.5, 0, 0.5)", "least_direct_gap_eV": 5.76, "least_direct_gap_at": "Γ", "band_gap_with_spin_orbit_eV": 5.69}, "structure": {"cell": {"a": 5.27, "b": 7.562, "c": 8.894, "alpha": 74.66, "beta": 83.62, "gamma": 83.74}, "sites": [["C", "2i", 0.0078, 0.1045, 0.1895], ["C", "2i", 0.2154, 0.9374, 0.3867], ["H", "2i", 0.0717, 0.1734, 0.7053], ["H", "2i", 0.181, 0.7063, 0.9722], ["H", "2i", 0.2051, 0.335, 0.1801], ["H", "2i", 0.2457, 0.6664, 0.4998], ["H", "2i", 0.2815, 0.9258, 0.9294], ["H", "2i", 0.4355, 0.8049, 0.5583], ["O", "2i", 0.2268, 0.4575, 0.9139], ["O", "2i", 0.2376, 0.3877, 0.6688], ["O", "2i", 0.382, 0.5448, 0.2457], ["O", "2i", 0.4328, 0.1758, 0.8781], ["N", "2i", 0.0316, 0.9352, 0.2889], ["N", "2i", 0.1458, 0.8427, 0.9259], ["N", "2i", 0.175, 0.2011, 0.227], ["N", "2i", 0.2773, 0.7937, 0.5056], ["N", "2i", 0.307, 0.0994, 0.3521], ["Cl", "2i", 0.3799, 0.3697, 0.8039]], "relaxed_in": "r²SCAN+rVV10", "starting_structure": "a measured one from the Crystallography Open Database"}, "ground_state": {"method": "r²SCAN+rVV10", "program": "dft", "energy_above_hull_meV_per_atom": 556, "band_gap_eV": 4.68, "magnetic_order": "none"}, "notes_on_the_results": {"notes": ["Spin–orbit coupling doesn't change the gap in r²SCAN on this structure, and so is taken not to change HSE06's.", "In r²SCAN the coupling makes the gap indirect."]}, "run_times": {"this_property": ["HSE06 single point with band energies (36 atoms, 18 k-points, bands at 8 k-points): 19 s on 16 vCPUs (AMD EPYC).", "r²SCAN single point, 2 runs (36 atoms): 5 s (30 k-points) and 15 s (120 k-points) on 16 vCPUs (AMD EPYC).", "r²SCAN single point with band energies, 2 runs (36 atoms, 30 k-points): 10 s (bands at 114 k-points) and 12 s (bands at 51 k-points) on 16 vCPUs (AMD EPYC).", "r²SCAN+SOC single point with band energies (36 atoms, 30 k-points, with a search for the band edges over many further k-points): 17 s on 16 vCPUs (AMD EPYC).", "Together these used 21 vCPU-minutes.", "Of these, the runs added for a study of the band edges with spin–orbit coupling (methods run: r²SCAN, r²SCAN+SOC) used 16 vCPU-minutes.", "A calculation may also rest on runs that weren't added for it."]}}